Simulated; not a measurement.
{"formula": "C12H17Cl2N2O3Re", "space_group": "P1", "property": "Bader charges", "method": {"name": "r²SCAN+rVV10, with Bader's analysis of the density", "program": "our DFT code", "known_error": "In our tests on over 100 crystals, our DFT code's and VASP's mean charges of an element differed by 0.01 e in the median, and by about 0.3 e at most, in perchlorates, where our DFT code's match a calculation with all the electrons."}, "notes": ["Sites are numbered by element in the order of the structure's list, and are given only where an element's atoms differ by 0.05 e or more.", "A Bader charge is not an oxidation state: in a salt it's usually smaller, and in an alloy it also counts how the atoms share the space.", "Our own script averages the atoms' charges, and gives any maximum of the density on a bond between two like atoms of a non-metal or metalloid to those atoms.", "The values leave out spin–orbit coupling."], "caution": "The crystal's structure or ground state is in some doubt; see the notes after the results.", "structure": {"cell": {"a": 6.724, "b": 11.093, "c": 11.417, "alpha": 113.72, "beta": 96.63, "gamma": 96.19}, "sites": [["N", "1a", -0.0173, -0.0029, 0.0022], ["N", "1a", 0.0394, 0.3366, 0.6506], ["N", "1a", 0.1209, 0.1945, 0.2467], ["N", "1a", 0.1804, 0.5248, 0.894], ["H", "1a", 0.0767, 0.532, 0.1815], ["H", "1a", 0.0732, 0.6591, 0.1262], ["H", "1a", 0.1233, 0.9299, 0.8431], ["H", "1a", 0.2277, 0.497, 0.496], ["H", "1a", 0.2033, 0.3906, 0.9805], ["H", "1a", 0.3189, 0.7026, 0.3846], ["H", "1a", 0.3067, 0.8207, 0.3168], ["H", "1a", 0.2433, 0.6237, 0.9456], ["H", "1a", 0.2798, 0.0237, 0.4952], ["H", "1a", 0.3704, 0.2884, 0.3924], ["H", "1a", 0.4489, 0.674, 0.1288], ["H", "1a", 0.4434, 0.4292, 0.8791], ["H", "1a", 0.4228, 0.4774, 0.255], ["H", "1a", 0.4157, 0.5255, 0.7888], ["H", "1a", 0.5445, 0.7871, 0.3675], ["H", "1a", 0.4731, 0.2239, 0.6892], ["H", "1a", 0.4924, 0.4413, 0.1011], ["H", "1a", 0.4381, 0.8825, 0.6105], ["H", "1a", 0.5012, 0.0437, 0.7408], ["H", "1a", 0.6482, 0.5653, 0.2413], ["H", "1a", 0.6092, 0.008, 0.5984], ["H", "1a", 0.6989, 0.7247, 0.5671], ["H", "1a", 0.6978, 0.3132, 0.1957], ["H", "1a", 0.6831, 0.8826, 0.7898], ["H", "1a", 0.7325, 0.0177, 0.0964], ["H", "1a", 0.7427, 0.1123, 0.0047], ["H", "1a", 0.7799, 0.2381, 0.5143], ["H", "1a", 0.867, 0.8477, 0.5481], ["H", "1a", 0.8425, 0.1321, 0.8546], ["H", "1a", 0.8788, 0.5072, 0.3992], ["H", "1a", 0.9461, 0.7794, 0.6582], ["H", "1a", 0.9126, 0.8991, 0.9635], ["H", "1a", 0.9214, 0.0291, 0.4095], ["H", "1a", 0.9917, 0.0681, 0.7357], ["Re", "1a", 0.2304, 0.0155, 0.15], ["Re", "1a", 0.9332, 0.516, 0.7489], ["C", "1a", 0.0121, 0.1137, 0.4919], ["C", "1a", 0.0625, 0.0211, 0.8955], ["C", "1a", 0.1159, 0.4695, 0.9854], ["C", "1a", 0.1415, 0.4145, 0.4097], ["C", "1a", 0.151, 0.5766, 0.1245], ["C", "1a", 0.2228, 0.2999, 0.3535], ["C", "1a", 0.2111, 0.1115, 0.5398], ["C", "1a", 0.2294, 0.3335, 0.702], ["C", "1a", 0.2509, 0.1293, 0.9563], ["C", "1a", 0.3871, 0.742, 0.3218], ["C", "1a", 0.3334, 0.4555, 0.8191], ["C", "1a", 0.3202, 0.2222, 0.6462], ["C", "1a", 0.3751, 0.6303, 0.1869], ["C", "1a", 0.49, 0.5219, 0.1955], ["C", "1a", 0.5611, 0.9669, 0.6654], ["C", "1a", 0.7391, 0.923, 0.7241], ["C", "1a", 0.8177, 0.8123, 0.6187], ["C", "1a", 0.8354, 0.0811, 0.0688], ["C", "1a", 0.8458, 0.3121, 0.2434], ["C", "1a", 0.8954, 0.4005, 0.9396], ["C", "1a", 0.9076, 0.0437, 0.8021], ["C", "1a", 0.9375, 0.2007, 0.189], ["C", "1a", 0.9482, 0.4196, 0.3551], ["C", "1a", 0.9313, 0.2284, 0.549], ["O", "1a", 0.0671, 0.9248, 0.1959], ["O", "1a", 0.1043, 0.6076, 0.7086], ["O", "1a", 0.3102, 0.2017, 0.9066], ["O", "1a", 0.3461, 0.1299, 0.0635], ["O", "1a", 0.8071, 0.4048, 0.833], ["O", "1a", 0.8123, 0.3444, 0.9973], ["Cl", "1a", 0.3806, 0.8444, 0.0051], ["Cl", "1a", 0.531, 0.0748, 0.301], ["Cl", "1a", 0.6383, 0.4623, 0.5944], ["Cl", "1a", 0.7838, 0.6886, 0.8932]], "relaxed_in": "r²SCAN+rVV10", "starting_structure": "a measured one from the Crystallography Open Database"}, "values": {"mean_charges_e": {"N": -1.21, "H": 0.08, "Re": 2.23, "C": 0.27, "O": -1.08, "Cl": -0.59}, "charges_of_unlike_sites_e": {"N1": -1.09, "N2": -1.33, "N3": -1.33, "N4": -1.09, "H1": 0.03, "H2": 0.03, "H3": 0.08, "H4": 0.1, "H5": 0.11, "H6": -0.01, "H7": 0.01, "H8": 0.45, "H9": 0.09, "H10": 0.14, "H11": 0.01, "H12": 0.1, "H13": -0.01, "H14": 0.12, "H15": 0.01, "H16": 0.11, "H17": 0.03, "H18": 0.0, "H19": 0.02, "H20": 0.0, "H21": -0.01, "H22": 0.02, "H23": 0.12, "H24": 0.0, "H25": 0.12, "H26": 0.1, "H27": 0.14, "H28": -0.01, "H29": 0.04, "H30": 0.09, "H31": 0.01, "H32": 0.46, "H33": 0.11, "H34": 0.03, "C1": 0.0, "C2": 0.28, "C3": 0.28, "C4": 0.0, "C5": 0.01, "C6": 0.48, "C7": -0.02, "C8": 0.49, "C9": 1.71, "C10": -0.01, "C11": 0.29, "C12": 0.03, "C13": 0.07, "C14": -0.03, "C15": -0.02, "C16": 0.07, "C17": -0.02, "C18": 0.27, "C19": 0.03, "C20": 1.71, "C21": 0.0, "C22": 0.5, "C23": -0.02, "C24": 0.48, "O1": -0.79, "O2": -0.79, "O3": -1.24, "O4": -1.21, "O5": -1.21, "O6": -1.24}, "mean_basin_volumes_Å3": {"N": 10.5, "H": 6.3, "Re": 12.0, "C": 8.9, "O": 16.8, "Cl": 30.7}}, "ground_state": {"method": "r²SCAN+rVV10", "program": "our DFT code", "energy_above_hull_meV_per_atom": 182, "magnetic_order": "none"}, "notes_on_the_results": {"notes": ["The basins leave out 6% of the cell, where the density is under 0.001 electrons per bohr³.", "The remaining notes are on the crystal's structure and ground state.", "The crystal's relaxation moved far from the starting structure.", "Its volume ends 5% smaller than in the measured structure from which it began. The calculation leaves out thermal and zero-point expansion.", "In our tests on crystals of molecules, so narrow a gap in r²SCAN+rVV10 was typically 25 to 40% narrower than HSE06's."]}, "run_times": {"this_property": ["Our DFT code, r²SCAN+rVV10 single point with Bader charges (74 atoms, 54 k-points): 65 s on 16 vCPUs (AMD EPYC)."]}}